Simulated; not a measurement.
{"property": "formation energy and charge levels of a defect in a 2D semiconductor or insulator", "host": "monolayer WSe₂ (2H) under 2% biaxial tension", "formula": "WSe2", "defect": "W on a site of Se", "symbol": "W_Se", "series": ["Atoms on a site of Se, in monolayer WSe₂ under 2% biaxial tension, with what is put in changing", "W_Se in monolayer WSe₂, with the biaxial strain changing"], "method": "Plane-wave PAW DFT in our DFT code, on a free-standing monolayer that repeats only in its plane, with no symmetry and no vibrations. r²SCAN+rVV10 made 92 rough relaxations in a cell of 48 sites at one k-point, from different sites, remade bonds, random moves and net spins, and from the lowest neutral shapes among 120 relaxations in the learned potential PET-MAD and in another. r²SCAN+rVV10 relaxed the lowest few at each charge in the main cell of 108 sites at Γ, and HSE06, which has no dispersion here, relaxed the lowest few of those, and each charge's shape at the next. r²SCAN+rVV10 also tried HSE06's lowest. rev-vdW-DF2 relaxed only r²SCAN+rVV10's lowest, or failing that HSE06's. Each of these three functionals has its own lattice, which is strained and held. Forces were brought under 0.025 eV/Å. The charges from −2 to +2 were tried. The screened hybrid is a single point on HSE06's structure. It is r²SCAN with a share of exact exchange that follows the sheet's calculated screening, from 6% at short range to 100% at long range. Spin–orbit coupling is only in the values that name it, which are single points with any moment along the normal. Each listed charge's lowest state in the main cell was tested by our DFT code's search for lower electronic states. A charged cell is corrected to a lone defect by our own form of the dielectric-slab correction (after Komsa and others, Phys. Rev. X 4, 031044), with r²SCAN+rVV10's static polarisabilities and the far atoms' potentials.", "lab_check_and_known_error": "This kind missed its lab check for levels, sites and ionisation energies, and passed it for the type of doping. The levels were measured by tunnelling in Mo and W dichalcogenides on substrates, while these sheets are free, and are themselves uncertain by 0.1 to 0.35 eV. With spin–orbit shifts added, HSE06's one-electron levels missed 21 measured depths by 0.30 eV on average (14% of the gap, against a mark of 10%), mostly by being shallower, and ordered 87% of clearly different pairs rightly. Its charge transition levels missed 12 by 0.29 eV (15%), the screened hybrid's by 0.27 (14%), and both ordered only 55% rightly. HSE06 had the measured type of doping in 24 of 26 cases, and the site, shape or spin in 10 of 14, some of them measured on thicker crystals, and two hosts' ionisation energies missed by 3% on average. Before doubtful measurements were set aside those were 25 of 29, 10 of 15 and, for three hosts, 6%. No formation energy was checked against a measurement. In r²SCAN+rVV10, and mostly in Mo and W dichalcogenides, a cell about twice as large moved formation energies and levels by 0.02 eV on average (under 1% of the mean energy or gap), though a shallow carrier's can move by 0.2. In that functional VASP repeated 49 formation energies to 0.02 eV on average (0.7% of their mean size), and 99 levels to under 0.01 eV (0.3% of the gap). In 59 cases from across this kind, a search with three times the starts found an HSE06 state that was over 0.1 eV lower (4% of a typical gap) at 10 of 195 charges, by up to 0.85 eV, though at none in a Mo or W dichalcogenide.", "definitions": "A defect counts as named while its guests stay near their sites and no other atom leaves its own by most of a bond. Other defects of the same atoms, such as swaps, weren't searched in full. Charge transition levels are thermodynamic, between the lowest shapes and spins found at each charge, and include the weakly screened energy of charging a sheet in vacuum. Of the band gaps, only the screened hybrid's and G₀W₀'s have that energy too, so a level just beyond another method's edge (a negative depth) can be inside a free sheet's gap. The screened hybrid's depths can be a few tenths of an eV too large, as its gap is mostly wider than G₀W₀'s and lacks spin–orbit coupling. A substrate or a dielectric would narrow the gap, and make donors and acceptors shallower. A carrier spreads over the cell if its mean weight on the outer half of the atoms is over 60% of that on all. A charge that is only such a carrier isn't counted, and a method that doesn't hold a charge has no value for its levels. A defect that is positive at mid-gap acts as a donor, and one that is negative as an acceptor, while a neutral one may still be a deep trap. There two charges are given where a level lies within 0.1 eV, and a neutral defect's spread carrier counts as given up. The screening length is 2π times the in-plane polarisability. One-electron levels are Kohn–Sham eigenvalues above that method's valence band, aligned by the far atoms with no charge correction. They're among the ten bands on either side of the last filled one, less those that spread over the cell. Without spin or spin–orbit coupling each holds two electrons. HSE06's solid reservoirs have r²SCAN+rVV10's cells, which are scaled to its own minimum unless they hold layers, chains or molecules. In a limit that is rich in one of the host's elements, the monolayer sets the other's, and no further compound is considered. A method in which the monolayer is unstable against its elements has no such limits. Heights count from the bent sheet, and nearest atoms are in Å from the defect's middle, with z along the normal. Moments are Hirshfeld's. A small v is a vacancy.", "notes": ["In HSE06 the level to the charge -2 lies well inside the conduction band, and isn't listed."], "host_values": {"lattice_constants_Å": {"HSE06": [3.353], "r²SCAN+rVV10": [3.365], "rev-vdW-DF2": [3.37]}, "bonds_in_HSE06_Å": {"W–Se": [2.54]}, "band_gap_eV": {"HSE06": 1.79, "screened hybrid": 2.29, "r²SCAN+rVV10": 1.46, "rev-vdW-DF2": 1.37, "r²SCAN+rVV10 with spin–orbit coupling": 1.17}, "valence_band_from_the_vacuum_eV": {"HSE06": -5.56, "screened hybrid": -5.84, "r²SCAN+rVV10": -5.44, "rev-vdW-DF2": -5.41, "r²SCAN+rVV10 with spin–orbit coupling": -5.17}, "static_screening_length_in_r²SCAN+rVV10_Å": 45.5, "formation_energy_eV_per_formula_unit": {"HSE06": -1.91, "r²SCAN+rVV10": -1.59, "rev-vdW-DF2": -1.45}}, "formation_energy_when_neutral_eV": {"from bcc W and solid Se (P3_121)": {"HSE06": 6.32, "r²SCAN+rVV10": 6.31, "rev-vdW-DF2": 5.97}, "W-rich": {"HSE06": 5.36, "r²SCAN+rVV10": 5.51, "rev-vdW-DF2": 5.25}, "Se-rich": {"HSE06": 8.22, "r²SCAN+rVV10": 7.89, "rev-vdW-DF2": 7.42}}, "charge_with_the_Fermi_level_at_mid_gap": {"HSE06": "0", "screened hybrid": "0", "r²SCAN+rVV10": "0", "rev-vdW-DF2": "0"}, "charges_stable_within_the_gap": {"HSE06": [1, 0, -1], "screened hybrid": [1, 0, -1]}, "charge_transition_levels": [{"transition": "(+2/+1)", "from_the_vacuum_eV": {"HSE06": -5.92, "screened hybrid": -5.96, "r²SCAN+rVV10": -5.94, "rev-vdW-DF2": -5.82, "r²SCAN+rVV10 with spin–orbit coupling": -5.93}, "above_the_valence_band_eV": {"HSE06": -0.36, "screened hybrid": -0.12, "r²SCAN+rVV10": -0.5, "rev-vdW-DF2": -0.42, "r²SCAN+rVV10 with spin–orbit coupling": -0.76}, "below_the_conduction_band_eV": {"HSE06": 2.16, "screened hybrid": 2.4, "r²SCAN+rVV10": 1.96, "rev-vdW-DF2": 1.78, "r²SCAN+rVV10 with spin–orbit coupling": 1.93}}, {"transition": "(+1/0)", "from_the_vacuum_eV": {"HSE06": -5.08, "screened hybrid": -5.0, "r²SCAN+rVV10": -5.02, "rev-vdW-DF2": -5.06, "r²SCAN+rVV10 with spin–orbit coupling": -5.02}, "above_the_valence_band_eV": {"HSE06": 0.49, "screened hybrid": 0.85, "r²SCAN+rVV10": 0.42, "rev-vdW-DF2": 0.34, "r²SCAN+rVV10 with spin–orbit coupling": 0.14}, "below_the_conduction_band_eV": {"HSE06": 1.31, "screened hybrid": 1.44, "r²SCAN+rVV10": 1.04, "rev-vdW-DF2": 1.03, "r²SCAN+rVV10 with spin–orbit coupling": 1.02}}, {"transition": "(0/-1)", "from_the_vacuum_eV": {"HSE06": -4.11, "screened hybrid": -4.19, "r²SCAN+rVV10": -4.19, "rev-vdW-DF2": -4.2, "r²SCAN+rVV10 with spin–orbit coupling": -4.18}, "above_the_valence_band_eV": {"HSE06": 1.45, "screened hybrid": 1.66, "r²SCAN+rVV10": 1.25, "rev-vdW-DF2": 1.21, "r²SCAN+rVV10 with spin–orbit coupling": 0.99}, "below_the_conduction_band_eV": {"HSE06": 0.34, "screened hybrid": 0.63, "r²SCAN+rVV10": 0.21, "rev-vdW-DF2": 0.16, "r²SCAN+rVV10 with spin–orbit coupling": 0.18}}], "agreement_of_the_methods": "HSE06, r²SCAN+rVV10 and rev-vdW-DF2 agree on the sign of the formation energy from the elements, and span 0.35 eV, or 6% of the largest. HSE06, screened hybrid, r²SCAN+rVV10 and rev-vdW-DF2 agree on its charge at mid-gap. From the vacuum, the 4 functionals' (+2/+1) levels span 0.14 eV, or 8% of HSE06's gap. From the vacuum, the 4 functionals' (+1/0) levels span 0.08 eV, or 4% of HSE06's gap. From the vacuum, the 4 functionals' (0/-1) levels span 0.09 eV, or 5% of HSE06's gap.", "states": [{"charge": 2, "method": "HSE06", "net_spin_μB": 0, "structure": "One W lies 0.06 Å inwards from a site of Se, with 3 W at 2.48 Å and 7 Se at 3.31 (×6) and 3.37 Å.", "Bader_charges_e": ["W +0.33"], "one_electron_levels_in_the_gap_eV": {"HSE06": ["1.10 (×3): empty, 73% on W, 27% on Se"], "r²SCAN+rVV10 with spin–orbit coupling": ["0.47 (×4): empty", "0.62 (×2): empty"]}, "charge_correction_eV": 2.93, "nearest_atoms": ["W 0.00 0.00 1.51", "W 0.00 -1.88 -0.11", "W 1.63 0.94 -0.11", "W -1.64 0.94 -0.11", "Se 3.31 -0.02 1.58", "Se 1.67 -2.86 1.58", "Se 1.63 2.88 1.58", "Se -1.68 -2.86 1.58", "Se -1.64 2.88 1.58", "Se -3.32 -0.02 1.58", "Se -0.01 0.00 -1.86"]}, {"charge": 1, "method": "HSE06", "net_spin_μB": 1, "structure": "One W lies 0.17 Å inwards from a site of Se, with 3 W at 2.52 Å and 7 Se at 3.12, 3.35 (×5) and 3.36 Å.", "largest_moments_μB": ["W 0.98", "W -0.08", "W -0.08", "W -0.07", "Se 0.06"], "Bader_charges_e": ["W +0.34"], "one_electron_levels_in_the_gap_eV": {"HSE06": ["0.20: up, filled, 75% on W, 25% on Se", "1.35 (×2): up, empty, 76% on W, 24% on Se", "1.57 (×2): down, empty, 78% on W, 22% on Se", "1.68 (×2): down, empty, 78% on W, 22% on Se"], "r²SCAN+rVV10 with spin–orbit coupling": ["0.11: filled", "0.73: empty", "0.80: empty", "0.90: empty", "0.98: empty", "1.05: empty"]}, "charge_correction_eV": 0.73, "nearest_atoms": ["W 0.00 0.00 1.42", "W 1.74 1.01 -0.09", "W -0.01 -2.02 -0.09", "W -1.75 1.01 -0.08", "Se -0.01 0.00 -1.69", "Se 3.33 -0.01 1.61", "Se 1.67 -2.89 1.62", "Se -1.67 2.90 1.62", "Se 1.66 2.90 1.61", "Se -3.35 -0.01 1.62", "Se -1.69 -2.89 1.61"], "next_states_found": [{"higher_by_eV": {"HSE06": 0.22}, "net_spin_μB": 1, "structure": "One W lies 0.52 Å inwards and 0.64 Å sideways from a site of Se, with 4 W at 2.46 (×2), 2.72 and 3.39 Å and 3 Se at 2.62 and 2.79 (×2) Å."}]}, {"charge": 0, "method": "HSE06", "net_spin_μB": 0, "structure": "One W lies 0.55 Å inwards and 0.76 Å sideways from a site of Se, with 4 W at 2.43 (×2), 2.79 and 3.27 Å and 3 Se at 2.61 and 2.71 (×2) Å.", "Bader_charges_e": ["W +0.45"], "one_electron_levels_in_the_gap_eV": {"HSE06": ["0.29: filled, 74% on W, 26% on Se", "1.47: empty, 81% on W, 19% on Se", "1.53: empty, 67% on W, 33% on Se"], "r²SCAN+rVV10 with spin–orbit coupling": ["0.15 (×2): filled", "0.78 (×2): empty", "0.96 (×2): empty"]}, "nearest_atoms": ["W 0.00 0.00 1.06", "W -2.25 1.30 0.05", "W 1.21 1.70 -0.19", "W -0.86 -1.90 -0.19", "Se -0.55 0.32 -1.48", "Se 2.61 0.44 1.64", "Se 0.93 -2.48 1.64", "Se -2.20 3.25 1.64", "Se -3.91 0.28 1.64", "W 2.69 -1.55 0.02", "Se 1.09 3.42 1.59", "Se -2.42 -2.66 1.59", "Se 2.77 0.38 -1.70", "Se 1.06 -2.59 -1.70"], "next_states_found": [{"higher_by_eV": {"HSE06": 0.15}, "net_spin_μB": 2, "structure": "One W lies 0.26 Å inwards and 0.60 Å sideways from a site of Se, with 4 W at 2.48 (×2), 2.76 and 3.49 Å and 3 Se at 2.80 (×2) and 3.04 Å."}, {"higher_by_eV": {"HSE06": 0.2}, "net_spin_μB": 0, "structure": "One W lies 0.31 Å inwards and 0.61 Å sideways from a site of Se, with 4 W at 2.48 (×2), 2.74 and 3.48 Å and 3 Se at 2.80 (×2) and 2.96 Å. Its moments are opposed (a broken-symmetry state), so this isn't a true gap between multiplets."}]}, {"charge": -1, "method": "HSE06", "net_spin_μB": 1, "structure": "One W lies 0.40 Å inwards and 0.74 Å sideways from a site of Se, with 4 W at 2.44 (×2), 2.80 and 3.33 Å and 3 Se at 2.73 (×2) and 2.87 Å.", "largest_moments_μB": ["W 0.88", "W -0.08", "W -0.08", "Se 0.07", "Se 0.05", "Se 0.05"], "Bader_charges_e": ["W +0.34"], "one_electron_levels_in_the_gap_eV": {"HSE06": ["0.07: up, filled, 67% on W, 33% on Se", "0.57: up, filled, 73% on W, 27% on Se", "0.70: up, filled, 70% on W, 30% on Se", "0.10: down, filled, 67% on W, 33% on Se", "0.59: down, filled, 73% on W, 27% on Se"], "r²SCAN+rVV10 with spin–orbit coupling": ["0.38 (×2): filled", "0.53: filled"]}, "charge_correction_eV": 0.71, "nearest_atoms": ["W 0.00 0.00 1.21", "W -2.20 1.27 0.03", "W -0.83 -1.85 -0.16", "W 1.18 1.64 -0.16", "Se 2.65 0.43 1.66", "Se 0.95 -2.51 1.66", "Se -0.54 0.31 -1.60", "Se -2.18 3.22 1.63", "Se -3.88 0.28 1.63", "W 2.70 -1.56 0.05", "Se -2.40 -2.65 1.60", "Se 1.09 3.40 1.60"], "next_states_found": [{"higher_by_eV": {"HSE06": 0.34}, "net_spin_μB": 3, "structure": "One W lies 0.06 Å outwards from a site of Se, with 3 W at 2.61 Å and 7 Se at 3.31 (×6) and 3.36 Å."}]}], "lowest_neutral_shapes_of_the_search": [{"method": "r²SCAN+rVV10, roughly, in the small cell", "above_the_lowest_eV": 0.0, "net_spin_μB": 0, "structure": "One W lies 0.52 Å inwards and 0.76 Å sideways from a site of Se, with 4 W at 2.43 (×2), 2.79 and 3.31 Å and 3 Se at 2.65 and 2.73 (×2) Å."}, {"method": "r²SCAN+rVV10, roughly, in the small cell", "above_the_lowest_eV": 0.05, "net_spin_μB": 2, "structure": "One W lies 0.28 Å inwards and 0.60 Å sideways from a site of Se, with 4 W at 2.48 (×2), 2.76 and 3.51 Å and 3 Se at 2.83 (×2) and 3.01 Å."}, {"method": "r²SCAN+rVV10, roughly, in the small cell", "above_the_lowest_eV": 0.11, "net_spin_μB": 2, "structure": "One W lies 0.08 Å inwards and 0.12 Å sideways from a site of Se, with 3 W at 2.55 Å and 5 Se at 3.23 (×2), 3.24, 3.35 and 3.37 Å."}], "run_times": ["r²SCAN+rVV10 single point in our DFT code (48 atoms): 22 s on 4 vCPUs (AMD EPYC).", "r²SCAN+rVV10 rough relaxations of the search, up to eight in turn, in our DFT code, 20 runs (48 atoms): 189 to 4,174 s each on 4 vCPUs (AMD EPYC, Intel Xeon).", "relaxations with a learned potential, and not DFT (48 atoms): 10 s on one shared H100.", "relaxations with the learned potential PET-MAD, and not DFT (48 atoms): 83 s on 16 vCPUs (Intel Xeon).", "r²SCAN+rVV10 single point in our DFT code, 7 runs (108 atoms): 34 to 399 s each on 16 vCPUs (AMD EPYC, Intel Xeon).", "r²SCAN+rVV10 relaxation in our DFT code, 13 runs (108 atoms): 84 to 1,020 s each on 16 vCPUs (AMD EPYC, AMD EPYC 9755, Intel Xeon).", "HSE06 single point in our DFT code (108 atoms): 14 s on one H200.", "HSE06 relaxation in our DFT code, 13 runs (108 atoms): 13 to 62 s each on one H100.", "HSE06 search for a lower electronic state in our DFT code, 5 runs (108 atoms): 45 to 54 s each on one H100.", "r²SCAN+rVV10 search for a lower electronic state in our DFT code, 5 runs (108 atoms): 299 to 794 s each on 16 vCPUs (AMD EPYC, Intel Xeon).", "screened hybrid single point in our DFT code (108 atoms): 32 s on one H200.", "screened hybrid single point with a search for a lower electronic state in our DFT code, 5 runs (108 atoms): 43 to 122 s each on one H100.", "rev-vdW-DF2 single point in our DFT code (108 atoms): 33 s on 16 vCPUs (AMD EPYC).", "rev-vdW-DF2 relaxation with a search for a lower electronic state in our DFT code, 5 runs (108 atoms): 89 to 431 s each on 16 vCPUs (AMD EPYC, Intel Xeon).", "r²SCAN+rVV10 spin–orbit single point in our DFT code (108 atoms): 16 s on one H200.", "r²SCAN+rVV10 spin–orbit single point with a search for a lower electronic state in our DFT code, 5 runs (108 atoms): 21 to 45 s each on one H100."]}